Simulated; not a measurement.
{"material": "amorphous Sb₃₄In₁₁Te₅₅", "family": "selector and phase-change alloys", "design": {"base": "Te", "second": "In", "second_percent": 11, "third": "Sb", "third_percent": 34, "fourth": null, "fourth_percent": 0}, "nominal_atomic_percent": {"In": 11.0, "Sb": 34.0, "Te": 55.0}, "method": "One cell of this glass, which learned potentials quenched from the melt and DFT then relaxed. One cell's values scatter about the glass's. The melts were cooled under a load, which was chosen to bring six trial glasses near their measured densities. So fast a quench leaves more disorder than a real glass has, and the composition may really crystallise or unmix. The cells were relaxed in r²SCAN+rVV10 at one k-point, without spin, first by VASP and then more tightly by our DFT code, which moved this cell's atoms by up to 1.39 Å. The density, the neighbours, the spectrum and HSE06's levels are our DFT code's, of the cells as it left them. The moduli, the formation energy and any dielectric constant are VASP's, of the cells as VASP had left them. A cell counts as relaxed if no force is over 0.15 eV/Å. A learned potential proposes how the ions follow a strain or a field, and directions in which it slides are pinned. That can leave one cell's modulus a fifth too high. The moduli are Voigt's averages, an upper bound. Neighbours are counted within 0.4 Å of the sum of their covalent radii but not across four-membered rings, and their means are over the atoms. The mean bond length averages each kind of bond's median. The formation energy is from the elements' crystals and molecules, whose runs had their own cutoff and k-meshes, with no correction. The electrons' responses are plain r²SCAN's. The spectrum is our DFT code's, of independent electrons on a 2×2×2 mesh, with the empty bands raised by HSE06's shift. Tauc's line is fitted where α is 100,000 to 400,000 per cm. The index is at 1550 nm, from that spectrum alone. The index leaves out the defects' absorption, below the Tauc gap or under 0.25 eV in r²SCAN. From that cut up to the foot of the range of Tauc's fit, or to 0.2 eV above the cut if that is higher, ε₂ is capped by a curve of Tauc's form, (1 − cut/E)², which is scaled to meet the spectrum there, so that ε₂ falls to zero with no step. That shape is a choice. The cut, and the share of ε₂ that the cap keeps, are the whole glass's. A nearly gapless cell's index can be a fifth from the others'. In plain r²SCAN this cell's gap is 0.73 eV at Γ, but 0.49 eV on the spectrum's mesh, so a gap at Γ overstates its band gap.", "check_against_measurements": {"summary": "Against measurements on chalcogenide films and glasses, this method's mean error, and its root-mean-square error in a change, were: density 3% low and 4% (32 cases, and 1 with no value); Young's modulus 14% low and 20% (32 cases); index 7% high and 11% (18 cases); dielectric constant κ 4% high and 24% (8 cases, and 2 with no value); Tauc gap 22% low and 29% (27 cases). Over amorphous materials of all sorts, they were 1% high and 2% for 50 bond lengths, and 1% high and 13% for 53 coordination numbers. Between like materials the Tauc gap did no better than predicting no change. There were too few cases to judge dielectric constant κ. No formation energy or thermal conductivity was compared. The check didn't have the cap on the spectrum, or our DFT code's relaxation, spectra and levels, so the errors with those are untested.", "properties": {"density": {"bar": "met", "least_change_taken_as_resolved": "10%"}, "Young's modulus": {"bar": "missed, with an error in a change of 20%, against a bar of 13% and 44% for predicting no change", "least_change_taken_as_resolved": "22%"}, "refractive index": {"bar": "missed, with an error in a change of 11%, against a bar of 3.5% and 22% for predicting no change", "least_change_taken_as_resolved": "13%"}, "mean bond length": {"bar": "missed, with an error in a change of 2.7% among films, against a bar of 2% and 22% for predicting no change", "least_change_taken_as_resolved": "4%"}, "mean coordination number": {"bar": "missed, with an error in a change of 13% (15% among films), against a bar of 10% and 69% for predicting no change", "least_change_taken_as_resolved": "17%"}}, "failed": {"Tauc gap, between like materials": "an error in a change of 29%, against a bar of 9% and 24% for predicting no change"}}, "atoms_in_the_cell": {"In": 11, "Sb": 35, "Te": 56}, "density_g_per_cm3": 5.811, "youngs_modulus_gpa": null, "mean_coordination": 2.902, "mean_bond_length_angstrom": 2.885, "formation_energy_ev_per_atom": -0.059, "static_dielectric_constant": null, "refractive_index": 4.543, "tauc_gap_ev": 0.681, "bulk_modulus_gpa": null, "shear_modulus_gpa": null, "electronic_dielectric_constant": null, "hse06_gap_between_levels_at_gamma_ev": 0.999, "failures": [], "structure_from_the_learned_potential": {"cubic_cell_side_angstrom": 15.091, "positions_angstrom": {"In": [[15.038, 2.713, 14.902], [12.251, 13.562, 10.19], [0.92, 10.366, 0.541], [3.291, 6.948, 12.079], [6.442, 3.977, 14.319], [9.211, 2.392, 1.749], [11.325, 10.871, 0.887], [9.745, 3.304, 7.601], [7.322, 5.327, 3.206], [13.64, 12.045, 6.397], [1.322, 10.617, 11.326]], "Sb": [[12.521, 15.045, 3.075], [10.876, 9.437, 10.297], [4.133, 12.064, 8.397], [0.849, 6.935, 8.573], [12.309, 9.246, 12.763], [4.91, 7.228, 5.651], [4.594, 14.597, 3.774], [4.484, 10.331, 2.16], [10.604, 8.615, 3.922], [12.001, 0.183, 14.052], [8.253, 7.15, 8.513], [14.92, 4.182, 11.555], [10.131, 13.185, 4.641], [8.826, 0.552, 12.56], [12.259, 6.175, 8.42], [10.828, 9.034, 6.775], [5.082, 8.37, 10.397], [5.459, 2.443, 10.658], [2.429, 0.524, 6.181], [13.897, 2.533, 9.349], [13.589, 8.94, 3.836], [12.867, 6.084, 14.408], [11.983, 3.084, 2.039], [9.357, 10.999, 2.928], [12.418, 3.379, 4.922], [1.655, 9.362, 4.57], [2.326, 14.854, 1.991], [6.373, 8.483, 14.198], [1.671, 3.68, 3.789], [9.795, 12.113, 10.39], [5.357, 2.181, 2.975], [5.873, 13.061, 14.611], [7.633, 14.759, 8.312], [0.564, 13.779, 9.251], [11.648, 5.894, 1.962]], "Te": [[6.849, 11.479, 9.526], [3.816, 3.042, 5.566], [2.764, 9.199, 8.996], [1.405, 1.641, 12.555], [10.86, 1.274, 6.001], [10.178, 0.73, 10.131], [2.324, 5.042, 10.148], [7.412, 9.719, 7.447], [6.35, 12.855, 2.328], [2.654, 2.743, 1.296], [0.134, 1.373, 4.54], [9.191, 12.702, 13.094], [14.04, 11.129, 9.923], [10.494, 5.306, 5.692], [14.245, 0.057, 0.731], [7.692, 3.693, 11.828], [10.185, 14.547, 1.502], [10.021, 8.893, 14.329], [13.34, 14.607, 7.706], [0.264, 12.38, 13.737], [6.815, 1.39, 0.435], [4.736, 14.858, 8.082], [4.555, 6.282, 14.557], [3.786, 3.188, 12.96], [1.957, 11.972, 2.714], [0.418, 5.482, 15.07], [2.306, 8.236, 1.998], [12.474, 12.238, 13.644], [8.66, 7.93, 11.178], [1.627, 1.479, 8.824], [1.171, 8.476, 13.098], [6.321, 14.906, 11.437], [13.763, 6.89, 10.793], [13.451, 12.327, 3.544], [3.168, 12.739, 10.961], [7.508, 13.789, 5.526], [4.417, 10.608, 14.077], [13.718, 9.114, 6.839], [5.692, 6.001, 9.019], [1.909, 6.713, 5.774], [1.469, 12.55, 6.787], [10.754, 11.831, 7.095], [14.405, 4.588, 7.363], [13.891, 0.232, 11.731], [7.083, 2.488, 7.892], [7.871, 2.712, 4.27], [11.085, 4.113, 9.922], [13.943, 6.131, 3.607], [13.528, 9.048, 0.884], [12.436, 3.304, 13.519], [8.55, 5.272, 0.682], [7.851, 7.394, 5.053], [4.516, 10.03, 5.077], [3.358, 14.289, 14.491], [7.043, 8.778, 1.769], [4.557, 5.882, 3.191]]}}, "structure_relaxed_by_dft": {"cubic_cell_side_angstrom": 15.356, "positions_angstrom": {"In": [[14.052, 2.985, 0.43], [12.92, 13.46, 10.905], [0.954, 10.97, 1.098], [3.247, 6.975, 12.21], [6.195, 3.886, 14.341], [9.217, 2.47, 1.597], [11.361, 10.83, 0.656], [9.98, 3.099, 7.466], [7.287, 5.146, 3.215], [13.858, 12.49, 6.607], [1.746, 10.7, 11.489]], "Sb": [[13.007, 0.155, 3.025], [10.906, 10.081, 10.443], [4.47, 12.187, 8.465], [0.848, 7.108, 8.762], [12.718, 9.417, 12.539], [4.978, 6.929, 5.774], [4.714, 14.851, 3.612], [4.565, 10.378, 2.31], [10.93, 8.923, 4.114], [11.691, 14.962, 14.507], [8.441, 7.386, 8.8], [15.154, 4.149, 12.001], [10.368, 13.358, 4.617], [8.82, 1.111, 12.704], [12.189, 6.414, 8.566], [11.094, 9.362, 7.003], [5.065, 8.592, 10.735], [5.467, 2.432, 10.741], [2.767, 0.391, 6.191], [13.939, 2.788, 9.673], [13.842, 9.211, 3.959], [13.466, 6.429, 14.772], [11.876, 3.488, 2.215], [9.607, 11.132, 2.926], [12.771, 3.529, 4.997], [1.749, 9.384, 4.789], [2.222, 15.175, 2.093], [6.334, 8.391, 14.571], [2.069, 3.74, 3.695], [10.133, 12.902, 10.803], [5.551, 2.15, 2.76], [5.808, 12.843, 14.648], [7.858, 14.934, 7.971], [0.833, 14.318, 9.458], [11.866, 6.296, 1.862]], "Te": [[7.223, 11.711, 9.275], [4.145, 2.919, 5.491], [2.899, 9.333, 9.084], [0.799, 1.465, 12.528], [11.427, 1.221, 5.988], [10.419, 0.897, 10.42], [2.299, 5.127, 10.241], [7.697, 9.763, 7.373], [6.351, 13.063, 2.073], [2.889, 2.643, 1.215], [0.595, 1.174, 4.338], [9.316, 13.426, 13.45], [14.549, 11.217, 10.444], [10.695, 5.272, 5.786], [14.433, 0.219, 0.548], [7.689, 3.809, 11.89], [10.403, 14.949, 1.799], [10.494, 8.696, 14.373], [13.59, 14.744, 8.312], [1.209, 12.734, 14.198], [6.885, 1.324, 0.222], [5.023, 15.038, 8.241], [4.442, 6.227, 14.715], [3.793, 2.835, 13.006], [2.113, 12.342, 3.254], [0.489, 5.088, 0.266], [2.248, 8.496, 2.09], [12.978, 12.462, 14.291], [8.831, 8.442, 11.373], [1.773, 1.561, 8.605], [1.256, 8.611, 13.29], [6.54, 15.283, 11.588], [13.59, 7.027, 11.063], [13.603, 12.842, 3.74], [3.589, 12.811, 11.082], [7.625, 13.922, 5.334], [4.255, 10.415, 14.521], [13.971, 9.618, 7.067], [5.894, 6.305, 9.372], [1.712, 6.724, 5.951], [1.499, 12.893, 7.12], [10.882, 12.187, 7.178], [14.394, 4.864, 7.678], [13.389, 0.708, 12.025], [7.33, 2.43, 7.85], [8.106, 2.577, 4.198], [11.207, 3.961, 9.902], [14.066, 6.402, 3.681], [13.915, 9.467, 1.001], [12.524, 3.944, 13.575], [8.362, 5.211, 0.6], [7.828, 6.949, 5.295], [4.612, 9.78, 5.214], [3.405, 14.39, 14.654], [6.921, 8.713, 1.884], [4.482, 5.881, 3.2]]}}, "structure_as_vasp_had_left_it": {"cubic_cell_side_angstrom": 15.325, "positions_angstrom": {"In": [[15.27, 2.725, 15.202], [12.699, 13.533, 10.521], [1.041, 10.437, 0.489], [3.283, 7.012, 12.332], [6.482, 4.025, 14.519], [9.407, 2.529, 1.733], [11.542, 10.878, 0.728], [9.848, 3.275, 7.622], [7.36, 5.3, 3.277], [13.834, 12.26, 6.494], [1.448, 10.937, 11.623]], "Sb": [[12.44, 15.059, 3.387], [10.827, 9.931, 10.335], [4.271, 12.244, 8.51], [0.844, 7.159, 8.719], [12.604, 9.396, 12.498], [5.118, 7.262, 5.869], [4.669, 14.834, 3.666], [4.531, 10.394, 2.221], [10.896, 8.819, 3.925], [12.172, 0.007, 14.473], [8.336, 7.376, 8.8], [15.154, 4.234, 11.833], [10.251, 13.277, 4.693], [8.919, 0.855, 12.736], [12.249, 6.322, 8.579], [10.988, 9.168, 6.819], [5.048, 8.628, 10.798], [5.481, 2.351, 10.812], [2.481, 0.49, 6.197], [14.02, 2.651, 9.587], [13.837, 9.089, 3.844], [13.193, 6.209, 14.696], [12.195, 3.201, 2.095], [9.596, 11.131, 2.831], [12.657, 3.455, 5.006], [1.738, 9.413, 4.7], [2.382, 14.941, 1.85], [6.441, 8.452, 14.572], [1.748, 3.655, 3.801], [9.992, 12.727, 10.685], [5.512, 2.178, 2.823], [5.889, 13.021, 14.733], [7.749, 15.031, 8.174], [0.643, 14.089, 9.318], [11.838, 5.991, 1.956]], "Te": [[6.992, 11.752, 9.402], [3.935, 2.927, 5.512], [2.832, 9.422, 9.25], [1.312, 1.713, 12.701], [11.104, 1.309, 6.069], [10.346, 0.856, 10.364], [2.322, 5.224, 10.246], [7.525, 9.818, 7.488], [6.324, 13.024, 2.223], [2.709, 2.724, 1.305], [0.282, 1.271, 4.481], [9.514, 13.179, 13.406], [14.376, 11.214, 10.174], [10.663, 5.319, 5.798], [14.374, 0.178, 0.966], [7.693, 3.721, 11.974], [10.323, 14.76, 1.537], [10.375, 8.957, 14.298], [13.486, 14.729, 7.966], [0.379, 12.67, 14.056], [7.016, 1.424, 0.364], [4.876, 15.11, 8.169], [4.545, 6.264, 14.834], [3.813, 3.162, 13.083], [2.034, 12.114, 2.671], [0.48, 5.493, 0.104], [2.352, 8.302, 2.133], [12.868, 12.516, 13.938], [8.739, 8.37, 11.387], [1.609, 1.527, 8.767], [1.153, 8.653, 13.291], [6.488, 15.146, 11.669], [13.664, 6.982, 11.069], [13.735, 12.551, 3.617], [3.335, 13.025, 11.094], [7.633, 14.133, 5.43], [4.395, 10.539, 14.395], [13.837, 9.355, 6.938], [5.787, 6.296, 9.416], [1.855, 6.79, 5.975], [1.426, 12.757, 6.92], [10.863, 12.003, 7.153], [14.454, 4.798, 7.623], [13.877, 0.414, 11.945], [7.175, 2.534, 7.959], [7.998, 2.659, 4.252], [11.226, 4.003, 9.992], [14.088, 6.251, 3.678], [13.839, 9.177, 0.905], [12.797, 3.491, 13.681], [8.571, 5.353, 0.705], [7.948, 7.172, 5.299], [4.581, 10.079, 5.151], [3.546, 14.549, 14.597], [7.041, 8.803, 1.889], [4.574, 5.898, 3.461]]}}, "notes_on_the_results": {"why_null": "Values of youngs_modulus_gpa, bulk_modulus_gpa, shear_modulus_gpa, electronic_dielectric_constant and static_dielectric_constant that aren't known to be sound are left out."}, "run_times": ["melt and quench on a learned NEP in LAMMPS, and an anneal on PET-MAD-S 1.6, 6 runs (98 to 102 atoms): 1,399 to 1,797 s each on 4 vCPUs (AMD EPYC).", "r²SCAN+rVV10 relaxation in our DFT code, 6 runs (98 to 102 atoms): 83 to 390 s each on 8 vCPUs (AMD EPYC, Intel Xeon).", "r²SCAN optical spectrum and HSE06 levels in our DFT code, 6 runs (98 to 102 atoms): 121 to 243 s each on 16 vCPUs (AMD EPYC)."]}